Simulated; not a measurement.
{"formula": "Y5Sb4Se", "space_group": "I4/mmm", "property": "Mössbauer parameters", "of": {"nucleus": "121Sb"}, "method": {"name": "r²SCAN+rVV10", "program": "dft", "known_error": "In our tests its isomer shifts missed 16 measured ones by 0.5 mm/s on average, and its quadrupole couplings missed 83 measured ones of various elements, three of them Sb's, by 10% in the median."}, "notes": ["The parameters are for atoms at rest. Velocities are for the γ ray of 37.13 keV. The coupling is eQVzz, for the ground level's tabulated quadrupole moment Q of −543 mb (Stone, IAEA, INDC(NDS)-0833, 2021). A site's number counts its element's sites in the structure's order.", "The isomer shift is against InSb, from the density at the nucleus by a straight line that is fitted to the measured shifts of 16 sites. In our tests that line put InSb itself at +0.47 mm/s, and not at zero. How well it ranks similar crystals hasn't been tested.", "Spin–orbit coupling is left out, which can move the gradients at and beside Sb. In our tests it moved some heavy elements' by next to nothing, and Bi's in Bi₂Se₃ by over half."], "values": {"sites": {"Sb1": {"isomer_shift_mm_per_s": 1.56, "quadrupole_coupling_mm_per_s": 0.07, "Vzz_1e21_V_per_m2": -0.164, "asymmetry": 0, "Vzz_axis": "along c (towards a neighbouring Y)"}, "Sb2": {"isomer_shift_mm_per_s": 1.53, "quadrupole_coupling_mm_per_s": -0.42, "Vzz_1e21_V_per_m2": 0.96, "asymmetry": 0, "Vzz_axis": "along c (towards a neighbouring Y)"}}, "mean_isomer_shift_mm_per_s": 1.55}, "structure": {"cell": {"a": 4.32, "c": 30.469}, "sites": [["Y", "2a", 0, 0, 0], ["Y", "4e", 0, 0, 0.2003], ["Y", "4e", 0, 0, 0.4025], ["Sb", "4e", 0, 0, 0.0983], ["Sb", "4e", 0, 0, 0.3016], ["Se", "2b", 0, 0, 0.5]], "relaxed_in": "r²SCAN+rVV10", "starting_structure": "a calculated one from the Alexandria database"}, "ground_state": {"method": "r²SCAN+rVV10", "program": "dft", "energy_above_hull_meV_per_atom": 15, "magnetic_order": "none"}, "notes_on_the_results": {"notes": ["By Löwdin's projections, Sb1's valence shell holds 1.51 s and 4.02 p electrons, of which the p orbital along the axis of Vzz holds 1.34 electrons, and the two across it 1.34 each on average; Sb2's valence shell holds 1.52 s and 4.00 p electrons, of which the p orbital along the axis of Vzz holds 1.33 electrons, and the two across it 1.33 each on average. These counts move charge from anions to cations, so they compare only between sites with like neighbours, and to about 0.03 electron. In our tests an imbalance of under 0.2 electron followed the gradient poorly. In a few test crystals an s electron was worth about −19 mm/s of shift, and a p electron +1.", "The remaining notes are on the crystal's structure and ground state.", "Another structure of this formula, one from Alexandria in space group Immm, lies 11 meV per atom below the crystal."]}, "run_times": {"this_property": ["r²SCAN+rVV10 single point with electric field gradients, 2 runs (10 atoms): 16 s (1,600 k-points) and 18 s (675 k-points) on 16 vCPUs (AMD EPYC).", "r²SCAN+rVV10 single point (10 atoms, 324 k-points): 35 s on 4 vCPUs (AMD EPYC).", "Together these used 11 vCPU-minutes."]}}